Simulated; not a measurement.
{"formula": "La2B3Br", "space_group": "P-6m2", "property": "plasma frequency and Fermi velocity", "method": {"name": "r²SCAN", "program": "The DFT code and BoltzTraP2 26.3.1", "known_error": "In our tests on 28 metals, its plasma frequencies missed the measured ones by 13% in the median and were mostly too high, most of all in the magnets Fe and FeSn, at 1.7 and 2.6 times the measured."}, "notes": ["BoltzTraP2 interpolated the bands from 1728 irreducible k-points. The sums over the Fermi surface are at 300 K, without spin–orbit coupling. The plasma frequency is Drude's, unscreened. All electrons are taken to have one mean free path λ, which isn't calculated. Correlations that make electrons heavier are left out."], "values": {"plasma_frequency_eV": 1.71, "rms_fermi_velocity_1e5_m_per_s": 2.07, "resistivity_times_mean_free_path_1e-16_ohm_m2": 40.9, "lowest_plasma_frequency_eV": 1.46, "highest_plasma_frequency_eV": 1.82, "resistivity_times_mean_free_path_along_best_axis_1e-16_ohm_m2": 40.2, "resistivity_times_mean_free_path_along_worst_axis_1e-16_ohm_m2": 42.5}, "structure": {"cell": {"a": 7.856, "c": 8.548}, "sites": [["La", "2g", 0, 0, 0.231], ["La", "6n", 0.5005, 0.4995, 0.2177], ["B", "3j", 0.1397, 0.8603, 0], ["B", "3j", 0.263, 0.737, 0], ["B", "3j", 0.7371, 0.2629, 0], ["B", "3j", 0.8606, 0.1394, 0], ["Br", "1d", "1/3", "2/3", 0.5], ["Br", "3k", 0.8306, 0.1694, 0.5]], "relaxed_in": "r²SCAN", "starting_structure": "a calculated one from the Materials Project"}, "ground_state": {"method": "r²SCAN", "program": "dft", "energy_above_hull_meV_per_atom": 2, "magnetic_order": "none"}, "notes_on_the_results": {"notes": ["The plasma frequency is 1.82 eV in the ab plane and 1.46 along c, with a root mean square of 1.71. On their own k-mesh, these sums have 0.50 states per eV and atom at the Fermi level.", "The resistivity times λ is 40.2 × 10⁻¹⁶ Ω m² in the ab plane and 42.5 along c, with a harmonic mean of 40.9."]}, "run_times": {"this_property": ["r²SCAN single point with band energies, 12 runs (24 atoms, 5×5×5 k-mesh): from 26 s (bands at 28 k-points) to 3.9 min (bands at 864 k-points) on 16 vCPUs (AMD EPYC), summing to 21 min.", "BoltzTraP2, band interpolation and Boltzmann transport, 6 runs (24 atoms, 8 bands): from 2 s (60 irreducible k-points) to 34 s (1,728 irreducible k-points) on 4 vCPUs, summing to 53 s.", "Together these used 5.7 vCPU-hours."]}}